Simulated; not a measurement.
{"formula": "TbYO2(O2)", "space_group": "Cm", "property": "effective masses", "method": {"name": "r²SCAN without spin–orbit coupling or phonons, as the bare bands' conductivity masses, averaged over each edge's carriers at 300 K", "program": "Our DFT code and BoltzTraP2 26.3.1", "known_error": "We have no test with 4f electrons in the core, and in our tests against HSE06 with spin–orbit coupling, r²SCAN's mean masses were 8% off for the electrons of 12 semiconductors and 13% off for the holes of nine, which were mostly too light."}, "notes": ["A carrier's mass is the harmonic mean over directions.", "The distance to the next band is the least at one k-point, among the states within 0.1 eV of the edge.", "Real 4f levels, which are left out, can lie within the gap, and then take the place of a band edge.", "Coordinates of k are in the reciprocal axes of the conventional cell.", "The remaining notes are on the crystal's structure and ground state.", "Tb is calculated as trivalent, with its 4f electrons held in the core, so their moment and levels are left out. Its PAW file is pslibrary's, regenerated with an added f projector that was set by agreement with VASP.", "Tb's filled 4f level can really lie above the anions' bands, and narrow the gap greatly.", "The gap in r²SCAN is usually too narrow, unless a real 4f level lies inside it."], "values": {"electron_mass_mₑ": 1.3, "electron_masses_by_direction_mₑ": {"along [10−1]": 0.61, "along b": 1.8, "at 2° from [101]": 11}, "electron_density_of_states_mass_mₑ": 2.4, "effective_density_of_conduction_states_at_300_K_per_cm3": 9.2e+19, "conduction_bottom_at": "zone-boundary point k = (0, 0, 0.5)", "distance_to_the_next_conduction_band_eV": 1.18, "hole_mass_mₑ": 1.6, "hole_masses_by_direction_mₑ": {"along b": 1.0, "at 4° from the normal to the bc plane": 1.5, "at 4° from c": 3.4}, "hole_density_of_states_mass_mₑ": 3.1, "effective_density_of_valence_states_at_300_K_per_cm3": 1.4e+20, "valence_top_at": "zone-boundary point k = (0.5, 0.5, −0.5)", "distance_to_the_next_valence_band_eV": 0.59}, "structure": {"cell": {"a": 6.576, "b": 3.817, "c": 6.231, "beta": 97.64}, "sites": [["Tb", "2a", 0, 0, 0], ["Y", "2a", 0.3875, 0, 0.4597], ["O", "2a", 0.0448, 0, 0.375], ["O", "2a", 0.343, 0, 0.0867], ["O", "2a", 0.6086, 0, 0.7948], ["O", "2a", 0.7798, 0, 0.6623]], "relaxed_in": "r²SCAN", "starting_structure": "a calculated one from the Open Quantum Materials Database"}, "ground_state": {"method": "r²SCAN", "program": "our DFT code", "energy_above_hull_meV_per_atom": 1, "magnetic_order_without_4f_moments": "none"}, "run_times": {"this_property": ["Our DFT code, r²SCAN single point with band energies, 5 runs (6 atoms, 120 k-points): from 14 s (bands at 184 k-points) to 23 s (bands at 320 k-points) on 4 vCPUs (Intel Xeon), summing to 97 s.", "BoltzTraP2, band interpolation and Boltzmann transport (6 atoms, 4 bands, 695 irreducible k-points): 20 s on 4 vCPUs (AMD EPYC).", "Together these used 7.8 vCPU-minutes."]}}